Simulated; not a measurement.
{"formula": "Ca5Co2Sc2O12", "space_group": "C2", "property": "a calculation that gave no result", "of": {"calculation": "magnetocrystalline anisotropy", "settings": {"functional": "r2SCAN", "self-consistent": false}}, "method": {"name": "magnetocrystalline anisotropy, for the crystal as relaxed in r²SCAN+U (U = 2.3 eV on Co)", "program": "dft"}, "notes": ["The remaining notes are on the crystal's structure and ground state.", "In our tests on oxides, the gap in r²SCAN with a U missed measured ones by 0.5 eV on average, and was about as often too wide as too narrow.", "r²SCAN+U can choose the wrong magnetic order, or give one to a crystal that really has none."], "caution": "The crystal's structure or ground state is in some doubt; see the notes after the results.", "structure": {"cell": {"a": 8.918, "b": 9.093, "c": 6.33, "beta": 94.89}, "sites": [["Ca", "2a", 0, 0, 0], ["Ca", "4c", 0.1827, 0.5441, 0.6266], ["Ca", "4c", 0.1896, 0.6835, 0.1394], ["Co", "4c", 0.25, 0.8627, 0.7543], ["Sc", "2a", 0, 0.362, 0], ["Sc", "2b", 0, 0.874, 0.5], ["O", "4c", 0.0646, 0.7667, 0.7968], ["O", "4c", 0.0712, 0.4726, 0.2812], ["O", "4c", 0.1334, 0.0262, 0.6765], ["O", "4c", 0.1393, 0.197, 0.1443], ["O", "4c", 0.2144, 0.8008, 0.4672], ["O", "4c", 0.2251, 0.428, 0.9559]], "relaxed_in": "r²SCAN+U (U = 2.3 eV on Co)", "starting_structure": "a calculated one from the Materials Project"}, "ground_state": {"method": "r²SCAN+U", "program": "dft", "energy_above_hull_meV_per_atom": 71, "magnetic_order": "antiferromagnetic", "kind_of_order_is_decided_in_this_method": false}, "notes_on_the_results": {"notes": ["The anisotropy is not settled, since second variation comes out unstable, and self-consistent runs alone aren't made for an order of so low a symmetry. The finest k-mesh has 54 points, with a smearing of 0.05 eV. An unstable response may be the method's fault, or the calculated collinear order may be no minimum.", "The remaining notes are on the crystal's structure and ground state.", "The magnetic order is undecided, since the lowest states are too close to rank with confidence.", "The gap depends on the order: in r²SCAN+U and on the same k-points, another state, with a net moment of 2.0 μB per formula unit, has a gap that is 0.09 eV narrower."]}, "run_times": {"this_calculation": ["r²SCAN single point with force-theorem magnetic anisotropy, stopped by an error, 3 runs (21 atoms, 36 k-points, spin-polarised): 68 s to 2.0 min each on 16 vCPUs (AMD EPYC), summing to 4.8 min.", "r²SCAN single point, 2 runs (21 atoms, spin-polarised): 40 s (36 k-points) and 49 s (54 k-points) on 16 vCPUs (AMD EPYC).", "pymatgen, Ewald sums of magnetic dipoles: 1 s on 4 vCPUs (AMD EPYC).", "Together these used 1.7 vCPU-hours."]}}